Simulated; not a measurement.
{"formula": "CaIn6Sn5", "space_group": "Immm", "property": "optical response and colour of a metal", "method": {"name": "r²SCAN", "program": "dft", "known_error": "In our tests on 21 metals, its reflectance near 633 nm missed the measured one by 4 percentage points in the median, but by 19 to 28 in copper, TiN and AuAl₂, and in an earlier test by 38 in VN."}, "notes": ["The spectrum is that of independent particles, without local fields or spin–orbit coupling. The free electrons' damping isn't calculated, but taken as 0.1 eV. The transitions between bands are smeared by 0.1 eV, and their lifetimes, which would smooth peaks and dips, are left out.", "A reflectance is a flat surface's at normal incidence, and the colour is that of its mirror reflection in daylight. They and ε are means over polarisations. The film is free-standing and has that mean ε, and the sunlight is AM1.5G. The sphere is far smaller than the wavelength, and a value for a range is a mean over photon energy.", "The lowest plasmon is taken as the first energy at which ε₁ rises through zero with an ε₂ under 2, or under 5 if that zero is sharp. The strongest peak of energy loss can lie far higher. Over 8 eV ε₁ often grazes zero, so the plasmon can be many eV wide, and another zero could have counted. Its energy hasn't been tested against measurement.", "The remaining notes are on the crystal's structure and ground state.", "r²SCAN puts grey tin, the reference for Sn, about 0.1 eV per atom too far below white tin, the metal (against the real difference in Mehl et al., arXiv:2010.07168). So a metal's formation energy can be about 0.1 eV too high for each Sn atom, as our fit to measured intermetallics also finds, with a wide scatter. That changes its energy above the hull only where elemental Sn is a competing phase."], "structure": {"cell": {"a": 4.405, "b": 10.051, "c": 14.544}, "sites": [["Ca", "2a", 0, 0, 0], ["In", "4h", 0, 0.2403, 0.5], ["In", "8l", 0, 0.2432, 0.1682], ["Sn", "2d", 0.5, 0, 0.5], ["Sn", "4i", 0, 0, 0.3413], ["Sn", "4j", 0.5, 0, 0.1814]], "relaxed_in": "r²SCAN", "starting_structure": "a calculated one from the Alexandria database"}, "values": {"unscreened_plasma_energy_of_free_electrons_eV": 5.9, "least_unscreened_plasma_energy_over_polarisations_eV": 5.49, "polarisation_of_plasmon_and_onset": "along a", "lowest_plasmon_eV": 12.0, "interband_onset_eV": null, "reflectance_percent": {"450 nm": 84, "550 nm": 84, "633 nm": 82, "650 nm": 82}, "permittivity_at_633_nm": {"ε1": -37, "ε2": 30}, "interband_ε2": {"0.5 eV": 204, "0.75 eV": 106, "1 eV": 80, "1.25 eV": 57, "1.5 eV": 47, "2 eV": 28, "3 eV": 8.1, "5 eV": 1.8}, "plasmonic_quality_−ε1/ε2_at_633_nm": 1.2, "colour_CIELAB": {"L*": 93, "a*": 0, "b*": -1, "C*": 1}, "sunlight_absorbed_by_an_opaque_piece_percent": 16, "daylight_through_a_10_nm_film_percent": 11, "width_of_hyperbolic_range_eV": 0.0, "absorption_of_a_small_sphere_in_water_um2_per_um3": {"400 to 700 nm": 5.3, "700 to 1350 nm": 1.7}, "mean_interband_ε2_from_800_to_2500_nm": 88}, "ground_state": {"method": "r²SCAN", "program": "dft", "energy_above_hull_meV_per_atom": 109, "magnetic_order": "none"}, "notes_on_the_results": {"notes": ["The free electrons' plasma energy is 5.90 eV (6.2 along a, 6.0 along b and 5.5 along c). The plasmon is given for light polarised along a, where the crystal conducts best. With the transitions between bands, the lowest plasmon lies at 12.00 eV, where that polarisation's ε₁ rises through zero and ε₂, with the free electrons' part, is 0.12.", "For light polarised along a, the ε₂ of the transitions between bands is already over 1 at 0.3 eV, the lowest energy that is looked at, so no onset is given. A clear window, in which it stays under 1 just above the plasmon, is looked for only where the plasmon lies under 5 eV.", "At 633 nm, depending on the polarisation, it reflects 84% along a, 81% along b and 82% along c, a contrast of 3 points.", "The absorption of a small sphere of it in water has no strong, clear peak between 0.5 and 5 eV, but rises to 84 μm² per μm³ by 5 eV. The sphere's plasmon needs ε₁ near −3.5 and a small ε₂."]}, "run_times": {"this_property": ["r²SCAN single point with independent-particle optics (12 atoms, 225 k-points, 175 bands, k·p interpolation between the k-points): 3.5 min on 4 vCPUs (Intel Xeon)."]}}